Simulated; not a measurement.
{"material": "amorphous Ti₀.₆Be₀.₄O₁.₆ on monolayer WS₂", "family": "amorphous insulators on monolayer channels", "design": {"channel": "WS2", "host": "Ti", "guest": "Be", "share": 0.4, "nitrogen": 0}, "what": "one periodic stack of amorphous Ti₀.₆Be₀.₄O₁.₆ and monolayer WS₂, with two interfaces", "formula": "Be20Ti30W12H8O84S24", "method": "A stack is periodic, with one perfect trigonal prismatic sheet of 12 formula units between the two faces of a film of the insulator. The film was melted and quenched alone by the learned potential PET-MAD, with every mass set to 25 u, and four hydrogens on each face, which extra anions balance (two H₂O in an oxide). Restraints kept it within 21 Å, the anions apart, and each hydrogen on an anion near its face. That potential, with D3's dispersion, laid the sheet on the film and set the stack's height. Then r²SCAN+rVV10 relaxed its atoms for up to about eight steps at Γ, and r²SCAN at one other k-point lined up the sheet and the film's middle by the potentials at their atoms. The insulator's edges are medians over 6 cells of the glass alone, which PET-MAD quenched and r²SCAN relaxed. They are from PBE0 with 1/ε∞ of exact exchange, in one snapshot of PET-MAD's zero-point and 300 K vibrations. The sheet is cut from the 2H crystal, as r²SCAN+rVV10 relaxes that. Its edges are the free sheet's in HSE06, each moved as spin–orbit coupling moves r²SCAN's. The code is our DFT code, but for the crystal, the spin–orbit shifts and the glass's ε∞, which are VASP's.", "check_against_measurements": {"summary": "This method failed its check, against 20 barriers for holes by photoemission on MoS₂ and WS₂ of one or more layers. A change of insulator was 1.31 eV off (root mean square), where 0.5 was allowed and predicting no change gives 1.28. The values were 1.0 eV off, and the worst, one each of TiO₂ and ZnO, 2.5 eV. Three changes of channel on silica were 0.95 eV off, against 0.57. Six conduction edges by internal photoemission were from 0.4 eV too low to 1.4 eV too high. These figures are from before hydrogen was tethered to the anions in the melt. The channel's gap, which the barrier for electrons subtracts, is unchecked, as are the density, the permittivity and the bonds.", "properties": {}}, "caveats": ["The barriers rest on the dipoles of the film's faces, which the potential and the assumed amount of hydrogen set, and the standard errors leave that out. The potential feels no long-range field, and nothing keeps a film unpolarised. So a stack's barriers are for the film's middle, between faces whose own can differ by 2 eV. An insulator that is grown on a sheet may meet it quite differently, and its screening of the sheet's gap isn't included.", "A stack has a gap if r²SCAN gives it over 0.3 eV at its one k-point. The others are averaged in, and the mean is unsound if they are the majority.", "By our own rule, a cell is partly crystallised if its cations' strongest Bragg peak is over half a perfect crystal's. Glassy ones have 0.15 to 0.4 of it, and some lie between.", "The hybrid's gaps of these glasses can miss those of real films by about 2 eV either way. Silica's is 9.9 eV against a measured 8.9 (Afanas'ev and Stesmans, 2000).", "The quick quench leaves defects in some films, such as molecules of water, or silicon with under four anions."], "this_stack": {"electron_barrier_ev": 0.931, "hole_barrier_ev": 2.03, "r2scan_gap_at_one_k_point_ev": 2.189}, "mean_of_all_stacks": {"electron_barrier_ev": 0.59, "hole_barrier_ev": 2.372, "percent_with_a_gap": 100.0}, "partly_crystallised": false, "strongest_bragg_peak_of_the_cations": 0.241, "closest_pair_across_without_hydrogen": {"atoms": "S–O", "angstrom": 2.89}, "hydrogens_on_no_anion": 0, "oxygens_with_two_or_more_hydrogens": 1, "quench_ps": 15.0, "structure_from_learned_potential": {"lattice_angstrom": [[10.97, 0.0, 0.0], [-5.485, 9.5, 0.0], [0.0, 0.0, 24.74]], "sites_fractional": [["W", 0.1562, 0.6532, 0.0619], ["S", 0.8222, 0.3206, 0.9996], ["S", 0.8226, 0.3203, 0.1256], ["W", 0.3237, 0.9868, 0.0613], ["S", 0.9877, 0.6524, 0.9993], ["S", 0.9899, 0.6541, 0.1251], ["W", 0.1562, 0.1552, 0.0614], ["S", 0.8217, 0.8215, 0.0005], ["S", 0.8229, 0.821, 0.1255], ["W", 0.3228, 0.4871, 0.062], ["S", 0.9884, 0.1535, 0.999], ["S", 0.991, 0.1547, 0.1254], ["W", 0.4891, 0.8198, 0.0624], ["S", 0.1558, 0.4867, 0.9988], ["S", 0.1564, 0.4874, 0.1251], ["W", 0.4886, 0.3197, 0.0626], ["S", 0.1551, 0.9864, 0.9986], ["S", 0.1555, 0.9865, 0.1225], ["W", 0.655, 0.6531, 0.0628], ["S", 0.3238, 0.3211, 0.9986], ["S", 0.3217, 0.3201, 0.1252], ["W", 0.8227, 0.9884, 0.0631], ["S", 0.4904, 0.6539, 0.9991], ["S", 0.4888, 0.6534, 0.1256], ["W", 0.6554, 0.1532, 0.0626], ["S", 0.3227, 0.8194, 0.9986], ["S", 0.3219, 0.8206, 0.1249], ["W", 0.8216, 0.4863, 0.0628], ["S", 0.4901, 0.1544, 0.9989], ["S", 0.4877, 0.1525, 0.1254], ["W", 0.9879, 0.8192, 0.062], ["S", 0.6553, 0.4865, 0.0], ["S", 0.6553, 0.4871, 0.126], ["W", 0.9895, 0.3205, 0.0623], ["S", 0.6563, 0.9869, 0.9995], ["S", 0.6551, 0.9868, 0.1258], ["O", 0.0681, 0.7602, 0.46], ["Be", 0.2138, 0.5211, 0.4688], ["O", 0.5499, 0.0303, 0.348], ["O", 0.7943, 0.3271, 0.5879], ["O", 0.0248, 0.2996, 0.6168], ["Ti", 0.7956, 0.7751, 0.8382], ["O", 0.1752, 0.4312, 0.5254], ["O", 0.0262, 0.9099, 0.4004], ["Ti", 0.8933, 0.8311, 0.7019], ["O", 0.8485, 0.6615, 0.3394], ["Ti", 0.7307, 0.3865, 0.6568], ["O", 0.7616, 0.7247, 0.2603], ["O", 0.933, 0.4607, 0.6775], ["Ti", 0.1587, 0.9625, 0.4654], ["O", 0.0524, 0.9805, 0.5125], ["Be", 0.083, 0.6516, 0.4936], ["Ti", 0.6209, 0.9477, 0.396], ["Ti", 0.1759, 0.561, 0.7823], ["O", 0.21, 0.4628, 0.8284], ["O", 0.2336, 0.6763, 0.4815], ["O", 0.0056, 0.2157, 0.361], ["O", 0.7466, 0.6601, 0.9011], ["O", 0.3781, 0.3221, 0.5247], ["O", 0.5658, 0.5811, 0.5591], ["Ti", 0.854, 0.8887, 0.4984], ["O", 0.6042, 0.5153, 0.452], ["O", 0.3959, 0.6905, 0.5575], ["O", 0.6964, 0.5183, 0.8138], ["O", 0.4777, 0.7426, 0.3737], ["O", 0.2987, 0.9482, 0.5116], ["Ti", 0.9461, 0.0206, 0.3683], ["Ti", 0.0359, 0.6567, 0.6501], ["Be", 0.1201, 0.9684, 0.6336], ["O", 0.5638, 0.2435, 0.7967], ["O", 0.7465, 0.7401, 0.6402], ["Ti", 0.0073, 0.3884, 0.556], ["O", 0.0943, 0.597, 0.2495], ["O", 0.3199, 0.8033, 0.3017], ["Ti", 0.5248, 0.3866, 0.7716], ["O", 0.0926, 0.6284, 0.3552], ["Be", 0.3353, 0.18, 0.3728], ["O", 0.6108, 0.0415, 0.5391], ["O", 0.8827, 0.2599, 0.5045], ["Ti", 0.1719, 0.0235, 0.296], ["O", 0.2937, 0.1412, 0.4374], ["O", 0.3666, 0.8865, 0.5965], ["O", 0.3295, 0.9779, 0.7362], ["Ti", 0.3924, 0.2664, 0.5934], ["Be", 0.2866, 0.8153, 0.7444], ["Be", 0.3951, 0.9563, 0.3285], ["Ti", 0.4754, 0.2978, 0.4593], ["O", 0.3793, 0.5469, 0.4619], ["O", 0.2126, 0.7475, 0.6848], ["Be", 0.6207, 0.6615, 0.2943], ["Be", 0.6796, 0.5633, 0.5155], ["O", 0.2176, 0.1969, 0.3375], ["Ti", 0.5369, 0.7169, 0.7474], ["O", 0.1582, 0.9713, 0.8072], ["O", 0.7015, 0.8671, 0.7136], ["O", 0.5863, 0.009, 0.7533], ["O", 0.3544, 0.4246, 0.6152], ["O", 0.0808, 0.8192, 0.2871], ["Ti", 0.6568, 0.2224, 0.5315], ["O", 0.9746, 0.5336, 0.5284], ["Be", 0.1204, 0.5068, 0.3726], ["Be", 0.1486, 0.7258, 0.3002], ["O", 0.0768, 0.9958, 0.6919], ["O", 0.8703, 0.9421, 0.8728], ["Ti", 0.5332, 0.5506, 0.6418], ["Be", 0.9122, 0.7858, 0.2942], ["Be", 0.849, 0.7155, 0.5948], ["O", 0.4909, 0.6634, 0.2694], ["Ti", 0.928, 0.2331, 0.4347], ["Ti", 0.8726, 0.5614, 0.7754], ["O", 0.7596, 0.9342, 0.3577], ["O", 0.5613, 0.3917, 0.6354], ["O", 0.2542, 0.1037, 0.2335], ["Ti", 0.7162, 0.0584, 0.7012], ["O", 0.3961, 0.2284, 0.7257], ["O", 0.7044, 0.3392, 0.3419], ["Ti", 0.3841, 0.5116, 0.5379], ["O", 0.9721, 0.479, 0.7873], ["O", 0.7174, 0.45, 0.7231], ["Be", 0.6591, 0.827, 0.6505], ["Ti", 0.3869, 0.8353, 0.5118], ["O", 0.184, 0.7416, 0.7942], ["O", 0.5944, 0.5877, 0.3509], ["Ti", 0.3701, 0.663, 0.3147], ["Be", 0.6617, 0.1925, 0.3641], ["O", 0.8967, 0.1813, 0.7195], ["O", 0.1738, 0.465, 0.7189], ["Be", 0.8277, 0.4821, 0.5575], ["O", 0.504, 0.896, 0.455], ["O", 0.3738, 0.7183, 0.7561], ["Be", 0.3479, 0.0151, 0.5729], ["O", 0.9747, 0.9622, 0.3], ["O", 0.8007, 0.9571, 0.5481], ["Ti", 0.5503, 0.6378, 0.4194], ["O", 0.8181, 0.7162, 0.5302], ["O", 0.4029, 0.3842, 0.8162], ["O", 0.6853, 0.4251, 0.5268], ["Ti", 0.6926, 0.4792, 0.3734], ["O", 0.6839, 0.9758, 0.6324], ["O", 0.8395, 0.5671, 0.6127], ["Ti", 0.9807, 0.692, 0.392], ["O", 0.0165, 0.8125, 0.6194], ["Be", 0.7026, 0.0025, 0.5718], ["O", 0.5744, 0.211, 0.463], ["O", 0.1407, 0.5944, 0.6071], ["O", 0.3176, 0.0372, 0.3402], ["Be", 0.163, 0.3039, 0.3426], ["O", 0.2214, 0.4752, 0.3349], ["O", 0.0849, 0.431, 0.4272], ["O", 0.9429, 0.7093, 0.8277], ["O", 0.4882, 0.7055, 0.6552], ["O", 0.6192, 0.7316, 0.8119], ["O", 0.6875, 0.7939, 0.4486], ["O", 0.8812, 0.8572, 0.7693], ["O", 0.7508, 0.1573, 0.4052], ["O", 0.4883, 0.1741, 0.571], ["O", 0.6507, 0.1944, 0.6818], ["O", 0.4846, 0.3223, 0.3852], ["O", 0.8441, 0.5333, 0.4206], ["O", 0.1591, 0.2135, 0.7771], ["Ti", 0.5133, 0.1286, 0.7413], ["Be", 0.2517, 0.3541, 0.8101], ["O", 0.9464, 0.6951, 0.7156], ["O", 0.2551, 0.0769, 0.6059], ["Ti", 0.0146, 0.3485, 0.6849], ["O", 0.9218, 0.065, 0.4454], ["O", 0.5297, 0.547, 0.7207], ["Ti", 0.3265, 0.7226, 0.6266], ["Be", 0.1009, 0.8114, 0.8138], ["Ti", 0.2155, 0.0723, 0.7491], ["H", 0.2239, 0.0586, 0.1987], ["H", 0.0771, 0.6271, 0.2148], ["H", 0.7601, 0.7774, 0.2296], ["H", 0.0077, 0.5136, 0.2595], ["H", 0.8264, 0.6531, 0.9133], ["H", 0.0587, 0.1774, 0.7763], ["H", 0.6895, 0.5273, 0.8531], ["H", 0.8617, 0.9465, 0.9113]]}, "structure_after_r2scan": {"lattice_angstrom": [[10.97, 0.0, 0.0], [-5.485, 9.5, 0.0], [0.0, 0.0, 24.74]], "sites_fractional": [["W", 0.1038, 0.6493, 0.0569], ["S", 0.7695, 0.3163, 0.9934], ["S", 0.77, 0.316, 0.1205], ["W", 0.2703, 0.9829, 0.0569], ["S", 0.9371, 0.6496, 0.9941], ["S", 0.9367, 0.649, 0.1206], ["W", 0.1035, 0.1505, 0.0567], ["S", 0.7693, 0.818, 0.9947], ["S", 0.7697, 0.816, 0.1211], ["W", 0.2707, 0.483, 0.0566], ["S", 0.9359, 0.1492, 0.9936], ["S", 0.9378, 0.1511, 0.1207], ["W", 0.4372, 0.8159, 0.0571], ["S", 0.1036, 0.4829, 0.9932], ["S", 0.1039, 0.4823, 0.1199], ["W", 0.4364, 0.3156, 0.0572], ["S", 0.1027, 0.9823, 0.9934], ["S", 0.1026, 0.9832, 0.1194], ["W", 0.6032, 0.6494, 0.0574], ["S", 0.2706, 0.3163, 0.9932], ["S", 0.2699, 0.3165, 0.1203], ["W", 0.7702, 0.9837, 0.058], ["S", 0.4378, 0.6499, 0.9933], ["S", 0.4361, 0.6489, 0.1206], ["W", 0.6031, 0.1494, 0.0571], ["S", 0.2708, 0.8162, 0.9936], ["S", 0.2703, 0.8159, 0.1205], ["W", 0.7694, 0.4824, 0.0571], ["S", 0.4367, 0.1494, 0.9935], ["S", 0.4368, 0.1491, 0.1206], ["W", 0.9356, 0.8158, 0.0571], ["S", 0.602, 0.4817, 0.9941], ["S", 0.6029, 0.4823, 0.1208], ["W", 0.9365, 0.3165, 0.0568], ["S", 0.604, 0.9829, 0.9939], ["S", 0.6028, 0.9829, 0.1209], ["O", 0.0789, 0.759, 0.4597], ["Be", 0.2269, 0.5221, 0.47], ["O", 0.5636, 0.0326, 0.3508], ["O", 0.8096, 0.3301, 0.5895], ["O", 0.039, 0.299, 0.618], ["Ti", 0.8033, 0.774, 0.8376], ["O", 0.1892, 0.4328, 0.5266], ["O", 0.0407, 0.9152, 0.4018], ["Ti", 0.9204, 0.8191, 0.6989], ["O", 0.8579, 0.6638, 0.3437], ["Ti", 0.742, 0.3852, 0.6591], ["O", 0.7762, 0.7253, 0.2627], ["O", 0.9473, 0.4564, 0.6774], ["Ti", 0.1701, 0.9625, 0.4653], ["O", 0.0654, 0.9806, 0.5134], ["Be", 0.0971, 0.6547, 0.4953], ["Ti", 0.6378, 0.9509, 0.398], ["Ti", 0.1839, 0.56, 0.7847], ["O", 0.216, 0.4631, 0.8324], ["O", 0.2459, 0.6767, 0.4822], ["O", 0.0225, 0.2168, 0.3628], ["O", 0.7513, 0.6554, 0.9002], ["O", 0.393, 0.3263, 0.5252], ["O", 0.578, 0.581, 0.5629], ["Ti", 0.8669, 0.8899, 0.5005], ["O", 0.6189, 0.5173, 0.4539], ["O", 0.411, 0.6911, 0.5573], ["O", 0.7068, 0.5227, 0.8143], ["O", 0.4926, 0.7446, 0.3759], ["O", 0.311, 0.9479, 0.5107], ["Ti", 0.9591, 0.0211, 0.3701], ["Ti", 0.0533, 0.6505, 0.6505], ["Be", 0.14, 0.969, 0.6356], ["O", 0.5698, 0.2514, 0.802], ["O", 0.7694, 0.7528, 0.6453], ["Ti", 0.0213, 0.3913, 0.5587], ["O", 0.143, 0.614, 0.2472], ["O", 0.3359, 0.8078, 0.3057], ["Ti", 0.5331, 0.3938, 0.7734], ["O", 0.1043, 0.6219, 0.3548], ["Be", 0.3485, 0.1818, 0.3739], ["O", 0.6313, 0.0481, 0.5409], ["O", 0.8956, 0.2676, 0.505], ["Ti", 0.1833, 0.0197, 0.2981], ["O", 0.3064, 0.1421, 0.4386], ["O", 0.3815, 0.8876, 0.5943], ["O", 0.3436, 0.9809, 0.7401], ["Ti", 0.4097, 0.2648, 0.5936], ["Be", 0.2976, 0.8156, 0.746], ["Be", 0.4095, 0.9588, 0.3314], ["Ti", 0.4882, 0.297, 0.4612], ["O", 0.3921, 0.5471, 0.4627], ["O", 0.2332, 0.7512, 0.6843], ["Be", 0.635, 0.6652, 0.2962], ["Be", 0.6927, 0.5641, 0.5176], ["O", 0.2343, 0.199, 0.3369], ["Ti", 0.5432, 0.711, 0.7531], ["O", 0.1583, 0.967, 0.8079], ["O", 0.6848, 0.8691, 0.7201], ["O", 0.6102, 0.0326, 0.7638], ["O", 0.3642, 0.4215, 0.6162], ["O", 0.0912, 0.8146, 0.2926], ["Ti", 0.6795, 0.2275, 0.5303], ["O", 0.9907, 0.54, 0.5321], ["Be", 0.1343, 0.503, 0.3726], ["Be", 0.166, 0.7267, 0.3023], ["O", 0.0959, 0.996, 0.6937], ["O", 0.892, 0.9509, 0.8652], ["Ti", 0.5383, 0.5473, 0.6424], ["Be", 0.9246, 0.786, 0.2972], ["Be", 0.8634, 0.718, 0.5969], ["O", 0.5073, 0.6704, 0.2713], ["Ti", 0.9433, 0.2359, 0.436], ["Ti", 0.8857, 0.5629, 0.7782], ["O", 0.7722, 0.9329, 0.3586], ["O", 0.5727, 0.3889, 0.6367], ["O", 0.2554, 0.0782, 0.2317], ["Ti", 0.7219, 0.0597, 0.7059], ["O", 0.4067, 0.2345, 0.7286], ["O", 0.7115, 0.3381, 0.3427], ["Ti", 0.3951, 0.5108, 0.5382], ["O", 0.9801, 0.4752, 0.7897], ["O", 0.7338, 0.4523, 0.7246], ["Be", 0.6707, 0.8303, 0.6566], ["Ti", 0.3993, 0.8351, 0.5126], ["O", 0.1908, 0.7412, 0.7945], ["O", 0.6052, 0.5877, 0.3523], ["Ti", 0.3846, 0.665, 0.3167], ["Be", 0.6751, 0.1937, 0.3657], ["O", 0.9047, 0.1794, 0.7213], ["O", 0.1841, 0.4624, 0.7226], ["Be", 0.8419, 0.4846, 0.5607], ["O", 0.5225, 0.8985, 0.4573], ["O", 0.3831, 0.719, 0.759], ["Be", 0.3628, 0.0167, 0.5713], ["O", 0.9884, 0.9624, 0.3018], ["O", 0.8152, 0.9601, 0.5502], ["Ti", 0.5642, 0.6391, 0.4208], ["O", 0.8301, 0.7173, 0.5331], ["O", 0.4157, 0.3994, 0.8181], ["O", 0.7018, 0.4288, 0.5288], ["Ti", 0.7032, 0.4779, 0.3752], ["O", 0.6966, 0.9779, 0.6357], ["O", 0.8521, 0.5696, 0.6158], ["Ti", 0.993, 0.6847, 0.3925], ["O", 0.033, 0.8124, 0.6219], ["Be", 0.7173, 0.0045, 0.5754], ["O", 0.5954, 0.2178, 0.462], ["O", 0.1593, 0.5903, 0.6086], ["O", 0.3312, 0.0387, 0.3424], ["Be", 0.1794, 0.3049, 0.3435], ["O", 0.2386, 0.4744, 0.3364], ["O", 0.0999, 0.4324, 0.4282], ["O", 0.953, 0.7084, 0.8305], ["O", 0.5006, 0.7032, 0.6546], ["O", 0.624, 0.7323, 0.8186], ["O", 0.7024, 0.7949, 0.4504], ["O", 0.8622, 0.8189, 0.7633], ["O", 0.7681, 0.1612, 0.4054], ["O", 0.5018, 0.1757, 0.5673], ["O", 0.6542, 0.1932, 0.6839], ["O", 0.4956, 0.3247, 0.3874], ["O", 0.8575, 0.5262, 0.4211], ["O", 0.1708, 0.212, 0.7834], ["Ti", 0.5266, 0.1355, 0.747], ["Be", 0.2614, 0.358, 0.8133], ["O", 0.976, 0.6897, 0.7172], ["O", 0.2717, 0.0759, 0.6063], ["Ti", 0.0268, 0.3435, 0.687], ["O", 0.9318, 0.0657, 0.4473], ["O", 0.541, 0.5468, 0.7219], ["Ti", 0.3452, 0.7258, 0.6267], ["Be", 0.1091, 0.8103, 0.8159], ["Ti", 0.2295, 0.0742, 0.7518], ["H", 0.1937, 0.0456, 0.2006], ["H", 0.1686, 0.6621, 0.2126], ["H", 0.7762, 0.7762, 0.2309], ["H", 0.0565, 0.526, 0.2417], ["H", 0.8278, 0.6391, 0.9094], ["H", 0.0733, 0.1591, 0.7942], ["H", 0.6984, 0.5318, 0.8537], ["H", 0.8452, 0.9993, 0.8785]]}, "definitions": "The barrier for holes is the channel's valence edge less the insulator's, and that for electrons is the insulator's conduction edge less the channel's. By our own rule, the glass's valence edge passes over one filled level for every 20 anions, which in oxides usually puts it 0.2 to 0.7 eV under the highest, and with nitrogen can put it further. Its conduction edge passes over up to as many empty levels that are spread over fewer than ten atoms.", "run_times": ["r²SCAN and HSE06 on the channel in our DFT code, 2 runs (3 to 12 atoms): 22 to 28 s each on 16 vCPUs (AMD EPYC, Intel Xeon).", "melt, quench and vibrations of the glass with PET-MAD, 6 runs (117 atoms): 2,431 to 4,009 s each on 4 vCPUs (AMD EPYC).", "r²SCAN relaxation of the glass in our DFT code, 6 runs (117 atoms): 171 to 417 s each on 16 vCPUs (AMD EPYC).", "levels of the glass in our DFT code, once with HSE06 and twice with dielectric-dependent PBE0, 6 runs (117 atoms): 434 to 1,098 s each on 16 vCPUs (AMD EPYC, Intel Xeon).", "melt and quench of the film with PET-MAD, 16 runs (142 atoms): 2,211 to 3,028 s each on 4 vCPUs (AMD EPYC).", "relaxation of the sheet on the film with PET-MAD and D3, 16 runs (178 atoms): 366 to 1,260 s each on 4 vCPUs (AMD EPYC, Intel Xeon).", "r²SCAN+rVV10 relaxation of the stack in our DFT code, 16 runs (178 atoms): 61 to 103 s each on 16 vCPUs (AMD EPYC, Intel Xeon)."]}